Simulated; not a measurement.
{"property": "capture of carriers at a defect's level", "host": "β-Si₃N₄", "formula": "Si3N4", "space_group": "P6_3/m", "defect": "O on a site of N next to Si on a site of N", "symbol": "O_N–Si_N", "level": "(-2/-3)", "lies_on": "site 2 of N's 2 kinds (3 Si at a mean 1.74 Å in the crystal) and site 2 of N's 2 kinds (3 Si at a mean 1.74 Å in the crystal)", "method": "Every value is calculated by DFT, and not measured, in our plane-wave PAW DFT code. Each is under its method's name: the screened hybrid HSE06; DD-r²SCAN, which is r²SCAN with a share of 1/ε∞ = 0.248 of unscreened exact exchange; the middle-range hybrid HISS; or plain r²SCAN, whose gap is too narrow. The cell has 168 sites, on r²SCAN's lattice, with one mean-value k-point and smooth cutoffs centred on 510 eV (HSE06 and HISS) and 540 eV (DD-r²SCAN and r²SCAN). Each charge's start came from a search of many sites, shapes and spins in r²SCAN and HSE06, on an earlier build. HSE06 relaxed those starts. To find two states that a downhill path joins, one charge's structure is then given the other charge and relaxed. Each method relaxed both states at those spins, and followed each along the line through the minima, with closed shells kept unpolarised. Lower electronic states were searched for at both minima's structures, and not at the other points. The points take a looser SCF tolerance than the default, which moved a test's energy by under 0.2 meV. Where the carrier leaves its orbital on the defect, the difference of the two curves is extended as a straight line. Levels have Kumagai and Oba's correction (Phys. Rev. B 89, 195205), and count from that method's own band edges. The ions beyond the cell are added, as a second vibration that a point charge displaces, to the relaxation energies, Huang–Rhys factors, light, barriers and cross-sections. Cross-sections follow Alkauskas, Yan and Van de Walle (Phys. Rev. B 90, 075202), on each method's anharmonic curves. All take HSE06's electron–phonon coupling with the bands within 26 meV of the edge, uncorrected for the cell's charge, and a point charge's Sommerfeld factor at HSE06's harmonic mean mass. That analysis is by our own code. There is no spin–orbit coupling, dispersion term, vibrational entropy or narrowing of the gap by vibrations.", "lab_check": {"result": "This kind missed most of the marks that were set before it was compared with measurements. Only its levels passed. The figures are HSE06's, mostly for Si, Ge and GaN, and no gate oxide or silicon nitride was checked.", "levels": "Passed in HSE06 and DD-r²SCAN, and missed in the other two. 55 of 57 were found, and missed by 0.13 eV on average (10% of the gap), and by up to 0.67. DD-r²SCAN's missed by 0.13, HISS's by 0.18 and r²SCAN's by 0.28. Differences within a host missed by 0.14 eV, which is 90% of their mean size, though those over 0.2 eV had the right sign in 93% of pairs. The only three in oxides (Ga₂O₃ and ZnO) were all about 0.4 eV too shallow (34 to 71% of their depth). HSE06's gaps of GaN and AlN are 8% too narrow, and the other hybrids' 5 to 16% too wide. Oxides' gaps may be further off.", "relaxation_energies": "Missed. 20 were too large by 0.17 eV on average (53% of the measured mean), as an offset and not a factor, and the other hybrids' were larger still. In GaN about 0.07 eV of that comes from how the measured ones are defined. Changes within a host were good to 28%, and those over 0.1 eV had the right sign in 96% of pairs. Ten phonon energies were 37% too low, largely as they leave out the ions beyond the cell.", "light": "Missed. All 16 energies were too low, by 0.45 eV on average (17%; DD-r²SCAN's missed by 12% and HISS's by 11%) and by up to 1.3 in ZnO, though changes over 0.2 eV within a host all had the right sign. Ten widths in GaN were within 11% on average, but their order was unreliable.", "cross_sections": "Missed badly. 30 of 44 got a value. The 16 that release under three times their relaxation energy were off by a median factor of 10, and by up to 10⁵. The other 14 were off by a median factor of about 6,000, and by up to 10¹⁰ or more, nearly all too low, as were all 7 at attractive centres.", "barriers": "Missed. The cross-sections' own had a value for only 11, which missed by 0.02 eV on average, or as much as their size. Of the 16 classical barriers on the curves, 8 were under 0.1 eV, and the rest were 0.12 to 2.3 eV. So a high barrier or a small cross-section here doesn't show that the real capture is slow."}, "known_error": "A random sample, of 69 levels of 25 defects, was repeated in HSE06 in a cell about twice as large, at one k-point. In gaps over 2 eV the levels moved by 0.3% of the gap on average, the relaxation energies by 1.5% of their mean and the barriers by 5% of theirs. In narrower gaps those were 1.3%, 7% and 27%, the last mostly in a few cases. Cross-sections typically moved under twofold, but at worst by over 10⁵ (in Ge). By the later, fuller set of those repeats, about one in nine distances between the minima, and one in seven Huang–Rhys factors, moved by 10% or more. Searching 26 crossings in all coordinates changed their barriers by about 20% of their mean, and lowered 5 by over 0.1 eV. In a small cell, VASP's HSE06 repeated 172 sums of the two relaxation energies to 0.3% of their mean in the wider gaps, and to 0.5% in the narrower. In one more it ended in another electronic state, and was 55% higher. A barrier that rests on an extended curve is rough. Searching 61 defects again, with three times the random moves, found a lower state at 7 of their 183 stable charges (4%).", "definitions": "Q is the mass-weighted distance along the straight line from the higher charge's minimum (x = 0) to the lower's (x = 1). A charge's relaxation energy is its energy at the other's structure above its own minimum. Its phonon energy is from the cell's curvature along Q about that minimum, and its Huang–Rhys factor counts the phonons in its relaxation. A barrier on the curves is the least classical energy at which the two states meet, with the carrier at its band's edge. Tunnelling or a crossing off the line can make a real activation energy far lower, and a repulsive centre's field adds to it. Marcus's is (released − λ)²/4λ, for the mean relaxation energy λ, where the two are within twofold. A capture is inverted if it releases more than the final charge's relaxation energy. Light's energies are vertical ones, between the level and that band's edge. They're given where they lie in the gap and both charges keep the carrier on the defect, and don't show that it glows. A width is at half height, for a Gaussian. It takes one vibration along the line for all those in the cell, and so is narrower than they would give wherever soft and stiff ones both take part. A cross-section is for direct capture by many phonons alone, into one final structure, and is the coefficient over √(3kT/m), with the density-of-states mass. It leaves out capture through excited or hydrogen-like states, other vibrations, Auger capture and light, so a real one can be far larger. The carrier is taken to be in its band, though many oxides trap holes by themselves. A host's atom between the sites, with an empty site beside it, has sometimes just swung aside by about 1 Å, with its bonds whole. A small v is a vacancy.", "notes_with_values_in_HSE06_unless_they_name_another_method": ["Some of these results are doubtful; see the notes after them."], "band_gap_eV": {"HSE06": 5.77, "DD-r²SCAN": 6.95, "HISS": 6.62, "r²SCAN": 4.99}, "level_above_valence_band_eV": {"HSE06": 4.84, "DD-r²SCAN": 5.39, "HISS": 5.47, "r²SCAN": 4.15}, "distance_between_the_minima_u½Å": {"HSE06": 1.83, "DD-r²SCAN": 1.72, "HISS": 1.71, "r²SCAN": 1.75}, "longest_move_of_an_atom_Å": {"HSE06": 0.15, "DD-r²SCAN": 0.13, "HISS": 0.13, "r²SCAN": 0.14}, "part_of_each_relaxation_energy_from_ions_beyond_the_cell_eV": 0.21, "states": [{"charge": -2, "net_spin_μB": 0, "structure_in_HSE06": "One Si lies 0.75 Å from a 3-fold site of N, with 1 O at 1.62 Å, 3 Si at 2.16 to 2.21 Å and 1 N at 2.67 Å. One O lies between the sites, with 2 Si at 1.62 to 1.79 Å. Those two atoms are 1.62 Å apart. Of the host's other atoms, these have drawn together: Si–Si from 2.91 to 2.34 Å and Si–Si from 3.05 to 2.35 Å. Of the host's other atoms, these have drawn apart: N–Si from 1.74 to 2.39 Å.", "relaxation_energy_eV": {"HSE06": 0.9, "DD-r²SCAN": 0.94, "HISS": 0.96, "r²SCAN": 0.86}, "phonon_energy_meV": {"HSE06": 42, "DD-r²SCAN": 46, "HISS": 47, "r²SCAN": 43}, "Huang_Rhys_factor": {"HSE06": 18.0, "DD-r²SCAN": 17.0, "HISS": 18.0, "r²SCAN": 17.0}}, {"charge": -3, "net_spin_μB": 1, "structure_in_HSE06": "One Si lies 0.79 Å from a 3-fold site of N, with 1 O at 1.63 Å, 3 Si at 2.18 to 2.24 Å and 1 N at 2.59 Å. One O lies between the sites, with 2 Si at 1.63 to 1.78 Å. One Si lies 0.92 Å from a 3-fold site of N, with 1 N at 1.91 Å and 3 Si at 2.18 to 2.31 Å. A 4-fold site of Si is empty, 1.48 Å from the Si, 2.88 Å from the O and 1.04 Å from the Si.", "relaxation_energy_eV": {"HSE06": 0.88, "DD-r²SCAN": 0.91, "HISS": 0.93, "r²SCAN": 0.84}, "phonon_energy_meV": {"HSE06": 42, "DD-r²SCAN": 45, "HISS": 46, "r²SCAN": 42}, "Huang_Rhys_factor": {"HSE06": 18.0, "DD-r²SCAN": 17.0, "HISS": 17.0, "r²SCAN": 17.0}}], "electron_capture": {"reaction": "O_N–Si_N(-2) + e⁻ → O_N–Si_N(-3)", "centre": "repulsive", "energy_released_eV": {"HSE06": 0.92, "DD-r²SCAN": 1.56, "HISS": 1.15, "r²SCAN": 0.84}, "barrier_on_the_curves_eV": {"HSE06": 0.0, "HISS": 0.02, "r²SCAN": 0.0}, "Marcus's_barrier_eV": {"HSE06": 0.0, "DD-r²SCAN": 0.11, "HISS": 0.01, "r²SCAN": 0.0}, "emitted_light_eV": {"DD-r²SCAN": 0.65, "HISS": 0.22}, "absorbed_light_that_frees_the_carrier_eV": {"HSE06": 1.82, "DD-r²SCAN": 2.5, "HISS": 2.12, "r²SCAN": 1.71}, "doubts_on_the_cross_section": "A point charge overstates the repulsion of so heavy or weakly screened a carrier.", "direct_multiphonon_cross_section_at_300_K_cm²": {"HSE06": 9.5e-20, "DD-r²SCAN": 6.9e-21, "HISS": 5.9e-20, "r²SCAN": 8.9e-20}, "its_range_among_the_hybrids_in_decades": 1.1, "in_HSE06": {"coupling_eV_per_u½Å": 0.036, "coupling_taken_at": "O_N–Si_N(-3)", "Sommerfeld_factor_at_300_K": 1.1e-05, "coefficient_at_300_K_cm³_per_s": 1.3e-12, "cross_section_cm²": {"150 K": 3.2e-21, "450 K": 4.3e-19}, "its_activation_energy_near_300_K_eV": 0.11}}, "hole_capture": {"reaction": "O_N–Si_N(-3) + h⁺ → O_N–Si_N(-2)", "centre": "attractive", "energy_released_eV": {"HSE06": 4.84, "DD-r²SCAN": 5.39, "HISS": 5.47, "r²SCAN": 4.15}, "barrier_rests_on_an_extended_curve_in": "HSE06 and r²SCAN", "barrier_on_the_curves_eV": {"HSE06": "over 2.5", "DD-r²SCAN": "over 2.5", "HISS": "over 2.5", "r²SCAN": "over 2.5"}, "Marcus's_barrier_eV": {"HSE06": "over 2.5", "DD-r²SCAN": "over 2.5", "HISS": "over 2.5", "r²SCAN": "over 2.5"}, "emitted_light_eV": {"HSE06": 3.94, "DD-r²SCAN": 4.46, "HISS": 4.51, "r²SCAN": 3.28}, "its_width_at_0_K_eV": {"HSE06": 0.55, "DD-r²SCAN": 0.57, "HISS": 0.58, "r²SCAN": 0.54}, "absorbed_light_that_frees_the_carrier_eV": {"HSE06": 5.72, "DD-r²SCAN": 6.3, "HISS": 6.4}, "doubts_on_the_cross_section": "In HSE06 the capture releases over three times its relaxation energy, where one vibration gives far too little, and other routes usually take over. An attractive centre often captures much faster through its hydrogen-like states.", "direct_multiphonon_cross_section_at_300_K_cm²": {"HSE06": "under 1e-24", "DD-r²SCAN": "under 1e-24", "HISS": "under 1e-24", "r²SCAN": "under 1e-24"}, "in_HSE06": {"coupling_eV_per_u½Å": 0.03, "coupling_taken_at": "O_N–Si_N(-2)", "Sommerfeld_factor_at_300_K": 62.0}}, "agreement_between_methods": {"the_level_lies": {"in the gap's upper half": "HSE06, DD-r²SCAN, HISS and r²SCAN"}, "the_lower_barrier_on_the_curves_is": {"the electron's": "HSE06, DD-r²SCAN, HISS and r²SCAN"}, "the_electron's_capture_is": {"inverted": "HSE06, DD-r²SCAN and HISS", "not inverted": "r²SCAN"}, "the_hole's_capture_is": {"inverted": "HSE06, DD-r²SCAN, HISS and r²SCAN"}, "range_of_λ_among_the_hybrids_as_percent_of_its_mean": 6}, "atoms_in_HSE06": {"orbital_that_takes_the_carrier": "By Löwdin's projections at x = 0.5 and one k-point, which can make like atoms differ, it has 32% on Si3 (mostly p), 16% on Si7 (mostly p), 10% on N1 (mostly p) and 6% on Si6 (mostly p), and 4% on the half of the atoms that is furthest from the defect.", "bonds_and_near_distances_that_change_most_Å_from_-2_to_-3": ["N1–Si3 1.818 → 1.910", "Si6–Si3 2.339 → 2.248", "Si7–Si3 2.355 → 2.305", "Si8–N1 1.748 → 1.704", "Si7–N5 1.727 → 1.763", "Si2–N2 1.916 → 1.950"], "columns": "atom | place at x = 0, in Å from the defect's middle | move to x = 1, in Å | moments at x = 0 and 1, in μB", "nearest_atoms": ["Si1 | -0.64 0.50 -0.01 | -0.09 -0.05 -0.01 | 0.00 0.02", "O1 | 0.64 -0.50 0.01 | -0.04 0.00 -0.02 | 0.00 0.01", "Si2 | 2.16 0.43 -0.03 | -0.04 -0.01 0.00 | 0.00 0.00", "Si3 | -2.55 -0.25 0.65 | -0.09 -0.01 0.13 | 0.00 0.29", "Si4 | 0.02 1.76 -1.70 | -0.03 -0.02 0.02 | 0.00 0.00", "Si5 | 0.09 1.81 1.61 | -0.03 -0.03 -0.02 | 0.00 0.00", "N1 | -3.63 1.11 0.12 | -0.03 0.08 -0.06 | 0.00 0.09", "Si6 | -2.24 0.35 2.89 | 0.02 -0.03 0.02 | 0.00 0.07", "Si7 | -2.10 -2.48 1.23 | 0.07 0.07 0.06 | 0.00 0.15", "Si8 | -3.36 2.84 0.01 | -0.02 0.03 -0.02 | 0.00 0.02", "N2 | 3.91 1.21 -0.05 | -0.01 0.00 0.00 | 0.00 0.00", "N3 | -1.18 -2.78 2.75 | 0.02 -0.11 0.07 | 0.00 0.05", "N4 | -5.03 -1.20 -0.03 | -0.12 0.01 -0.05 | 0.00 0.05", "N5 | -3.65 -3.21 1.40 | 0.04 0.03 0.00 | 0.00 0.00"]}, "curves_in_HSE06": {"columns": "x | Q in u½Å | the cell's energy in eV above its own minimum, of O_N–Si_N(-2) | of O_N–Si_N(-3). Brackets mark a point that the curve leaves out, as one charge's electrons are changing their state there or before it, and a dash one that wasn't obtained.", "points": ["-1.89 | -3.47 | 2.601 | –", "-1.39 | -2.55 | 1.401 | –", "-0.91 | -1.67 | 0.602 | (2.107)", "-0.45 | -0.81 | 0.142 | 1.341", "0.00 | 0.00 | 0.000 | 0.674", "0.25 | 0.46 | 0.044 | 0.385", "0.50 | 0.91 | 0.176 | 0.173", "0.75 | 1.37 | 0.394 | 0.044", "1.00 | 1.83 | 0.695 | 0.000", "1.45 | 2.65 | 1.438 | 0.142", "1.92 | 3.52 | 2.479 | 0.599", "2.41 | 4.42 | 3.780 | 1.394", "2.94 | 5.38 | (5.322) | 2.584"]}, "host_crystal": {"primitive_cell_Å": ["0.0000 0.0000 -2.9061", "3.8027 -6.5865 0.0000", "-7.6055 0.0000 0.0000"], "supercell_matrix": [[0, 2, 1], [0, 1, -1], [-4, -1, 0]], "nearest_image_Å": 13.2, "means_over_directions_in_r²SCAN": {"optical_permittivity": 4.02, "static_permittivity": 7.75, "mean_longitudinal_optical_phonon_meV": 130}, "masses_of_one_band_and_valley_in_HSE06": {"electron": {"density_of_states": 0.71, "harmonic_mean": 0.47}, "hole": {"density_of_states": 1.0, "harmonic_mean": 0.96}}}, "notes_on_the_results": {"notes_with_values_in_HSE06_unless_they_name_another_method": ["This O_N–Si_N(-2) lies 0.73 eV above the lowest that was found at that charge, and so is metastable. The level between the two charges' lowest states is at 5.57 eV from the valence band's edge.", "In O_N–Si_N(-2), O has left its site.", "In O_N–Si_N(-3), O has left its site.", "O_N–Si_N(-3) is never the lowest charge (a negative U), by at least 0.27 eV: -2 and -4 are equal at 5.30 eV from the valence band's edge."]}, "run_times": ["HSE06 relaxation and search for lower electronic states in our DFT code, 4 runs (168 atoms): 18 to 29 s each on one H100.", "HSE06 in our DFT code: both charges' relaxations, the points of both curves, and the searches for lower electronic states (168 atoms): 120 s on one H100.", "HSE06 relaxation of the perfect supercell, and band edges in the primitive cell, in our DFT code (168 atoms): 12 s on one H200.", "HSE06 electron–phonon couplings with the band edges in our DFT code (168 atoms): 124 s on one H100.", "DD-r²SCAN in our DFT code: both charges' relaxations, the points of both curves, and the searches for lower electronic states (168 atoms): 156 s on one H100.", "DD-r²SCAN relaxation of the perfect supercell, and band edges in the primitive cell, in our DFT code (168 atoms): 16 s on one H200.", "HISS in our DFT code: both charges' relaxations, the points of both curves, and the searches for lower electronic states (168 atoms): 185 s on one H100.", "HISS relaxation of the perfect supercell, and band edges in the primitive cell, in our DFT code (168 atoms): 27 s on one H200.", "r²SCAN in our DFT code: both charges' relaxations, the points of both curves, and the searches for lower electronic states (168 atoms): 563 s on 32 vCPUs (AMD EPYC 9755).", "r²SCAN relaxation of the perfect supercell, and band edges in the primitive cell, in our DFT code (168 atoms): 9 s on 32 vCPUs (AMD EPYC)."]}